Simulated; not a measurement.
{"formula": "Tl3Mn2ScSe6", "space_group": "C2/m", "property": "orbital make-up of the electronic states", "method": {"name": "r²SCAN, with Löwdin's projections of the states", "program": "our DFT code", "known_error": "In our tests on 61 crystals, our DFT code and VASP agreed within 0.05 eV on a centre and 1 point on a share nine times in ten, but another choice of orbitals often changes a share by 10 to 60% of itself, and typically moves a centre by 0.1 eV, or by 0.3 for an early metal's d and 0.7 for a metal's p."}, "notes": ["Our DFT code projects the states on free atoms' orbitals, made orthogonal by Löwdin's method, and our own script averages over energy, so counts and shares are approximate.", "A shell's centre is the mean energy of the middle 80% of its filled states, over all its element's atoms, and its marks are the means around their 10% and 90% points. Its count includes its share of the bonds, so a formally empty shell has one too.", "Energies are from the Fermi level, and states are counted down to −12 eV, or −17 for Tl 6s, Tl 6p, Sc 3d and Se 4p. A shell may have gaps between its marks, so its centre is a mean and needn't be a level. Weight in a distant band can pull a mark far out, and the centre too.", "Densities of states are of both spins, and are converged to about 5%, except beside narrow peaks and in dips. Those at the Fermi level are averaged over about 0.1 eV, so beside a steep edge they take in its tail.", "The rest of the states lies in shells that aren't named, such as most elements' outer s, or in no orbital, as between the atoms. Most metals' empty p shells aren't projected on, so their neighbours' counts and shares take in part of that weight.", "The d shell of Sc is wide enough to take in part of the neighbours' states, so its weight in the filled states and at the Fermi level can be too high.", "These states are calculated without spin–orbit coupling, which would split Se 4p and Tl 6p.", "The remaining notes are on the crystal's structure and ground state.", "Without a U, r²SCAN can turn an insulating sulfide or selenide with moments into a metal, as r²SCAN did GaV₄S₈ in our tests, though most such metals had no gap in HSE06 either.", "r²SCAN can give a metal moments that are too large, or that the real one lacks, and can choose the wrong order."], "structure": {"cell": {"a": 6.767, "b": 11.688, "c": 7.806, "beta": 106.51}, "sites": [["Tl", "2a", 0, 0, 0], ["Tl", "4g", 0, 0.3383, 0], ["Mn", "4h", 0, 0.1673, 0.5], ["Sc", "2d", 0, 0.5, 0.5], ["Se", "4i", 0.2192, 0, 0.688], ["Se", "8j", 0.2347, 0.3284, 0.6929]], "relaxed_in": "r²SCAN", "starting_structure": "a calculated one from the Alexandria database"}, "values": {"filled_shells": {"Tl 6s": {"electrons_per_atom": 1.8, "centre_eV": -4.94, "lower_mark_eV": -6.7, "upper_mark_eV": -1.3}, "Tl 6p": {"electrons_per_atom": 1.0, "centre_eV": null, "lower_mark_eV": null, "upper_mark_eV": -1.2}, "Mn 3d": {"electrons_per_atom": 5.3, "centre_eV": -3.33, "lower_mark_eV": -4.3, "upper_mark_eV": -1.6}, "Sc 3d": {"electrons_per_atom": 1.6, "centre_eV": null, "lower_mark_eV": null, "upper_mark_eV": -1.1}, "Se 4p": {"electrons_per_atom": 4.7, "centre_eV": -2.7, "lower_mark_eV": -4.9, "upper_mark_eV": -0.9}}, "states_at_the_fermi_level_per_eV_per_atom": 0.38, "mean_states_per_eV_per_atom_in_ranges_from_the_fermi_level": {"−1.5 to 0 eV": 0.44, "−0.3 to 0 eV": 0.36, "0 to 0.3 eV": 0.32, "0 to 1.5 eV": 0.12}, "shares_at_the_fermi_level_percent": {"Se 4p": 63, "Mn 3d": 19, "Tl 6s": 6, "Tl 6p": 6, "Sc 3d": 3, "the rest": 3}, "states_at_the_fermi_level_per_eV_per_atom_of_its_element": {"Tl 6s": 0.09, "Tl 6p": 0.089, "Mn 3d": 0.44, "Sc 3d": 0.15, "Se 4p": 0.48}}, "ground_state": {"method": "r²SCAN", "program": "our DFT code", "energy_above_hull_meV_per_atom": 31, "magnetic_order": "ferromagnetic"}, "notes_on_the_results": {"notes": ["Part of Tl 6p lies far down, among the s bands, which pull its lower mark down to −13.0 eV, and can pull its centre too, which comes out at −5.21 eV, so neither is given as a value.", "Part of Sc 3d lies far down, among the s bands, which pull its lower mark down to −9.1 eV, and can pull its centre too, which comes out at −2.73 eV, so neither is given as a value.", "Within 1.5 eV of the Fermi level the density of states, per eV and atom and averaged over about 0.1 eV, is highest (0.70) at the lower end of that range. Unaveraged, it is under 0.002, as in a gap or a very light band, from about +0.72 to +1.37 eV."]}, "run_times": {"this_property": ["Our DFT code, r²SCAN single point with density of states (12 atoms, 180 k-points, 1,296-point k-mesh for the density of states, spin-polarised): 73 s on 16 vCPUs (AMD EPYC)."]}}